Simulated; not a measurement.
{"material": "amorphous Zr₀.₇Sc₀.₃O₁.₈₅ on 4H-SiC", "family": "amorphous insulators on GaN and silicon carbide", "design": {"channel": "4H-SiC", "host": "Zr", "guest": "Sc", "share": 0.3, "nitrogen": 0}, "what": "one periodic stack of partly crystallised Zr₀.₇Sc₀.₃O₁.₈₅ and 4H-SiC(0001), with two interfaces", "formula": "Sc10Zr23C120H24O73Si120", "method": "Quenched from the melt with the learned potential PET-MAD, and partly relaxed in r²SCAN with the channel's inner planes held. The barriers use this stack's line-up, HSE06 edges for the channel, and dielectric-dependent PBE0 edges for the vibrating glass. The channel is two mirrored halves, whose backs are capped with hydrogen and face each other across a gap.", "check_against_measurements": {"summary": "Barriers for holes were compared with 18 photoemission values from three groups, mostly of simple oxides on GaN. A change of insulator within one group's values was 0.63 eV off, against 1.03 eV for predicting no change, but among the metal oxides alone it was hardly better than predicting no change. Barriers for electrons failed the same check (1.6 eV off, no better than no change), and oxynitrides, the interface's own dipole and the other properties are unchecked.", "properties": {"barrier for holes": {"bar": "missed, with an error in a change of 0.63 eV, where 0.5 was allowed and predicting no change gives 1.03", "least_change_taken_as_resolved": "0.65 eV"}}, "failed": {"barrier for electrons": "an error in a change of 1.63 eV, against a bar of 0.50 and 1.60 for predicting no change"}}, "known_limit": "Against 12 measured cases on GaN and SiC, ten of this method's conduction edges were within about 0.8 eV, as often high as low. MgO's was about 3 eV too low, and that of an oxide of Al and Ti 1.5 eV too high. So a change in the barrier for electrons between insulators was no better than predicting none.", "caveats": ["By our own rule, a cell is partly crystallised if its cations' strongest Bragg peak is over half a perfect crystal's. Glassy ones have 0.15 to 0.4 of it, and some lie between.", "The hybrid's gaps of these glasses can miss those of real films by about 2 eV either way. Silica's is 9.9 eV against a measured 8.9 (Afanas'ev and Stesmans, 2000), and MgO's barriers on GaN are 2.3 eV for holes and 0.1 for electrons, against a measured 1.2 and 2.8 (Supardan and colleagues, 2019)."], "quench_ps": 13.8, "partly_crystallised": true, "strongest_bragg_peak_of_the_cations": 0.506, "barriers_ev": {"electrons": 0.053, "holes": 2.497}, "r2scan_gap_at_one_k_point_ev": 2.259, "largest_force_left_ev_angstrom": 0.109, "structure_from_learned_potential": {"lattice_angstrom": [[9.228, 5.328, 0.0], [-9.228, 5.328, 0.0], [0.0, 0.0, 43.826]], "sites_fractional": [["Si", 0.9973, 0.4996, 0.625], ["Si", 0.1668, 0.8372, 0.626], ["Si", 0.0017, 0.0043, 0.626], ["Si", 0.1675, 0.3365, 0.6261], ["Si", 0.3338, 0.6698, 0.6255], ["Si", 0.3337, 0.1701, 0.6256], ["Si", 0.5013, 0.5033, 0.6263], ["Si", 0.6686, 0.8365, 0.626], ["Si", 0.5002, 0.0029, 0.6246], ["Si", 0.6673, 0.3347, 0.6249], ["Si", 0.8352, 0.6701, 0.6257], ["Si", 0.8345, 0.1711, 0.624], ["C", 0.1662, 0.6689, 0.6119], ["C", 0.3326, 0.0025, 0.611], ["C", 0.1665, 0.1699, 0.6115], ["C", 0.3333, 0.5026, 0.6115], ["C", 0.5007, 0.8347, 0.6113], ["C", 0.5004, 0.336, 0.6115], ["C", 0.6683, 0.6696, 0.6115], ["C", 0.8349, 0.0026, 0.6114], ["C", 0.667, 0.168, 0.6102], ["C", 0.8338, 0.503, 0.6109], ["C", 0.0015, 0.8378, 0.6114], ["C", 0.0023, 0.3363, 0.6105], ["Si", 0.1666, 0.6672, 0.5682], ["Si", 0.3329, 0.0004, 0.568], ["Si", 0.1664, 0.1672, 0.5682], ["Si", 0.3332, 0.5003, 0.5682], ["Si", 0.5001, 0.8332, 0.5681], ["Si", 0.4999, 0.3338, 0.5682], ["Si", 0.6669, 0.6671, 0.5683], ["Si", 0.8336, 0.0, 0.5681], ["Si", 0.6665, 0.1668, 0.5676], ["Si", 0.8334, 0.5007, 0.5679], ["Si", 0.0004, 0.8344, 0.5682], ["Si", 0.0007, 0.3339, 0.5677], ["C", 0.1667, 0.5, 0.5536], ["C", 0.3333, 0.8333, 0.5536], ["C", 0.1667, 1.0, 0.5536], ["C", 0.3333, 0.3333, 0.5536], ["C", 0.5, 0.6667, 0.5536], ["C", 0.5, 0.1667, 0.5536], ["C", 0.6667, 0.5, 0.5536], ["C", 0.8333, 0.8333, 0.5536], ["C", 0.6667, 1.0, 0.5536], ["C", 0.8333, 0.3333, 0.5536], ["C", 0.0, 0.6667, 0.5536], ["C", 0.0, 0.1667, 0.5536], ["Si", 0.1667, 0.5, 0.5104], ["Si", 0.3333, 0.8333, 0.5104], ["Si", 0.1667, 1.0, 0.5104], ["Si", 0.3333, 0.3333, 0.5104], ["Si", 0.5, 0.6667, 0.5104], ["Si", 0.5, 0.1667, 0.5104], ["Si", 0.6667, 0.5, 0.5104], ["Si", 0.8333, 0.8333, 0.5104], ["Si", 0.6667, 1.0, 0.5104], ["Si", 0.8333, 0.3333, 0.5104], ["Si", 0.0, 0.6667, 0.5104], ["Si", 0.0, 0.1667, 0.5104], ["C", 0.1667, 0.6667, 0.496], ["C", 0.3333, 0.0, 0.496], ["C", 0.1667, 0.1667, 0.496], ["C", 0.3333, 0.5, 0.496], ["C", 0.5, 0.8333, 0.496], ["C", 0.5, 0.3333, 0.496], ["C", 0.6667, 0.6667, 0.496], ["C", 0.8333, 0.0, 0.496], ["C", 0.6667, 0.1667, 0.496], ["C", 0.8333, 0.5, 0.496], ["C", 0.0, 0.8333, 0.496], ["C", 0.0, 0.3333, 0.496], ["Si", 0.1667, 0.6667, 0.4529], ["Si", 0.3333, 0.0, 0.4529], ["Si", 0.1667, 0.1667, 0.4529], ["Si", 0.3333, 0.5, 0.4529], ["Si", 0.5, 0.8333, 0.4529], ["Si", 0.5, 0.3333, 0.4529], ["Si", 0.6667, 0.6667, 0.4529], ["Si", 0.8333, 0.0, 0.4529], ["Si", 0.6667, 0.1667, 0.4529], ["Si", 0.8333, 0.5, 0.4529], ["Si", 0.0, 0.8333, 0.4529], ["Si", 0.0, 0.3333, 0.4529], ["C", 1.0, 0.5, 0.4387], ["C", 0.1667, 0.8333, 0.4387], ["C", 0.0, 0.0, 0.4387], ["C", 0.1667, 0.3333, 0.4387], ["C", 0.3333, 0.6667, 0.4387], ["C", 0.3333, 0.1667, 0.4387], ["C", 0.5, 0.5, 0.4387], ["C", 0.6667, 0.8333, 0.4387], ["C", 0.5, 1.0, 0.4387], ["C", 0.6667, 0.3333, 0.4387], ["C", 0.8333, 0.6667, 0.4387], ["C", 0.8333, 0.1667, 0.4387], ["Si", 1.0, 0.5, 0.3955], ["Si", 0.1667, 0.8333, 0.3955], ["Si", 0.0, 0.0, 0.3955], ["Si", 0.1667, 0.3333, 0.3955], ["Si", 0.3333, 0.6667, 0.3955], ["Si", 0.3333, 0.1667, 0.3955], ["Si", 0.5, 0.5, 0.3955], ["Si", 0.6667, 0.8333, 0.3955], ["Si", 0.5, 1.0, 0.3955], ["Si", 0.6667, 0.3333, 0.3955], ["Si", 0.8333, 0.6667, 0.3955], ["Si", 0.8333, 0.1667, 0.3955], ["C", 0.1667, 0.6667, 0.3811], ["C", 0.3333, 0.0, 0.3811], ["C", 0.1667, 0.1667, 0.3811], ["C", 0.3333, 0.5, 0.3811], ["C", 0.5, 0.8333, 0.3811], ["C", 0.5, 0.3333, 0.3811], ["C", 0.6667, 0.6667, 0.3811], ["C", 0.8333, 0.0, 0.3811], ["C", 0.6667, 0.1667, 0.3811], ["C", 0.8333, 0.5, 0.3811], ["C", 0.0, 0.8333, 0.3811], ["C", 0.0, 0.3333, 0.3811], ["H", 0.1667, 0.6667, 0.3567], ["H", 0.3333, 0.0, 0.3567], ["H", 0.1667, 0.1667, 0.3567], ["H", 0.3333, 0.5, 0.3567], ["H", 0.5, 0.8333, 0.3567], ["H", 0.5, 0.3333, 0.3567], ["H", 0.6667, 0.6667, 0.3567], ["H", 0.8333, 0.0, 0.3567], ["H", 0.6667, 0.1667, 0.3567], ["H", 0.8333, 0.5, 0.3567], ["H", 0.0, 0.8333, 0.3567], ["H", 0.0, 0.3333, 0.3567], ["Si", 0.0024, 0.5019, 0.9994], ["Si", 0.169, 0.8335, 0.9992], ["Si", 0.0029, 0.0012, 0.9998], ["Si", 0.167, 0.3311, 0.9986], ["Si", 0.3361, 0.6685, 0.9977], ["Si", 0.3367, 0.1668, 0.9993], ["Si", 0.5004, 0.5006, 0.9998], ["Si", 0.6689, 0.8365, 0.0016], ["Si", 0.4997, 0.9982, 0.9994], ["Si", 0.6702, 0.3349, 0.998], ["Si", 0.8324, 0.6689, 0.0013], ["Si", 0.8358, 0.1666, 0.9984], ["C", 0.1696, 0.6669, 0.0135], ["C", 0.3342, 0.0007, 0.0141], ["C", 0.1703, 0.1678, 0.0139], ["C", 0.333, 0.5001, 0.0129], ["C", 0.4995, 0.8328, 0.0143], ["C", 0.5033, 0.3348, 0.0132], ["C", 0.6652, 0.6666, 0.0149], ["C", 0.8365, 0.0022, 0.0145], ["C", 0.6685, 0.1675, 0.0128], ["C", 0.8345, 0.5005, 0.0139], ["C", 0.0021, 0.8342, 0.0139], ["C", 0.0018, 0.3342, 0.013], ["Si", 0.1675, 0.6667, 0.0569], ["Si", 0.3333, 0.0001, 0.0571], ["Si", 0.1675, 0.167, 0.0571], ["Si", 0.333, 0.5001, 0.0568], ["Si", 0.4993, 0.833, 0.0573], ["Si", 0.5007, 0.3335, 0.0569], ["Si", 0.666, 0.6663, 0.0578], ["Si", 0.834, 0.0008, 0.0574], ["Si", 0.6671, 0.167, 0.0566], ["Si", 0.8333, 0.4996, 0.0571], ["Si", 0.0007, 0.8337, 0.0572], ["Si", 0.0004, 0.3335, 0.0568], ["C", 0.1667, 0.5, 0.0717], ["C", 0.3333, 0.8333, 0.0717], ["C", 0.1667, 1.0, 0.0717], ["C", 0.3333, 0.3333, 0.0717], ["C", 0.5, 0.6667, 0.0717], ["C", 0.5, 0.1667, 0.0717], ["C", 0.6667, 0.5, 0.0717], ["C", 0.8333, 0.8333, 0.0717], ["C", 0.6667, 1.0, 0.0717], ["C", 0.8333, 0.3333, 0.0717], ["C", 0.0, 0.6667, 0.0717], ["C", 0.0, 0.1667, 0.0717], ["Si", 0.1667, 0.5, 0.1149], ["Si", 0.3333, 0.8333, 0.1149], ["Si", 0.1667, 1.0, 0.1149], ["Si", 0.3333, 0.3333, 0.1149], ["Si", 0.5, 0.6667, 0.1149], ["Si", 0.5, 0.1667, 0.1149], ["Si", 0.6667, 0.5, 0.1149], ["Si", 0.8333, 0.8333, 0.1149], ["Si", 0.6667, 1.0, 0.1149], ["Si", 0.8333, 0.3333, 0.1149], ["Si", 0.0, 0.6667, 0.1149], ["Si", 0.0, 0.1667, 0.1149], ["C", 0.1667, 0.6667, 0.1293], ["C", 0.3333, 0.0, 0.1293], ["C", 0.1667, 0.1667, 0.1293], ["C", 0.3333, 0.5, 0.1293], ["C", 0.5, 0.8333, 0.1293], ["C", 0.5, 0.3333, 0.1293], ["C", 0.6667, 0.6667, 0.1293], ["C", 0.8333, 0.0, 0.1293], ["C", 0.6667, 0.1667, 0.1293], ["C", 0.8333, 0.5, 0.1293], ["C", 0.0, 0.8333, 0.1293], ["C", 0.0, 0.3333, 0.1293], ["Si", 0.1667, 0.6667, 0.1724], ["Si", 0.3333, 0.0, 0.1724], ["Si", 0.1667, 0.1667, 0.1724], ["Si", 0.3333, 0.5, 0.1724], ["Si", 0.5, 0.8333, 0.1724], ["Si", 0.5, 0.3333, 0.1724], ["Si", 0.6667, 0.6667, 0.1724], ["Si", 0.8333, 0.0, 0.1724], ["Si", 0.6667, 0.1667, 0.1724], ["Si", 0.8333, 0.5, 0.1724], ["Si", 0.0, 0.8333, 0.1724], ["Si", 0.0, 0.3333, 0.1724], ["C", 1.0, 0.5, 0.1866], ["C", 0.1667, 0.8333, 0.1866], ["C", 0.0, 0.0, 0.1866], ["C", 0.1667, 0.3333, 0.1866], ["C", 0.3333, 0.6667, 0.1866], ["C", 0.3333, 0.1667, 0.1866], ["C", 0.5, 0.5, 0.1866], ["C", 0.6667, 0.8333, 0.1866], ["C", 0.5, 1.0, 0.1866], ["C", 0.6667, 0.3333, 0.1866], ["C", 0.8333, 0.6667, 0.1866], ["C", 0.8333, 0.1667, 0.1866], ["Si", 1.0, 0.5, 0.2298], ["Si", 0.1667, 0.8333, 0.2298], ["Si", 0.0, 0.0, 0.2298], ["Si", 0.1667, 0.3333, 0.2298], ["Si", 0.3333, 0.6667, 0.2298], ["Si", 0.3333, 0.1667, 0.2298], ["Si", 0.5, 0.5, 0.2298], ["Si", 0.6667, 0.8333, 0.2298], ["Si", 0.5, 1.0, 0.2298], ["Si", 0.6667, 0.3333, 0.2298], ["Si", 0.8333, 0.6667, 0.2298], ["Si", 0.8333, 0.1667, 0.2298], ["C", 0.1667, 0.6667, 0.2442], ["C", 0.3333, 0.0, 0.2442], ["C", 0.1667, 0.1667, 0.2442], ["C", 0.3333, 0.5, 0.2442], ["C", 0.5, 0.8333, 0.2442], ["C", 0.5, 0.3333, 0.2442], ["C", 0.6667, 0.6667, 0.2442], ["C", 0.8333, 0.0, 0.2442], ["C", 0.6667, 0.1667, 0.2442], ["C", 0.8333, 0.5, 0.2442], ["C", 0.0, 0.8333, 0.2442], ["C", 0.0, 0.3333, 0.2442], ["H", 0.1667, 0.6667, 0.2686], ["H", 0.3333, 0.0, 0.2686], ["H", 0.1667, 0.1667, 0.2686], ["H", 0.3333, 0.5, 0.2686], ["H", 0.5, 0.8333, 0.2686], ["H", 0.5, 0.3333, 0.2686], ["H", 0.6667, 0.6667, 0.2686], ["H", 0.8333, 0.0, 0.2686], ["H", 0.6667, 0.1667, 0.2686], ["H", 0.8333, 0.5, 0.2686], ["H", 0.0, 0.8333, 0.2686], ["H", 0.0, 0.3333, 0.2686], ["O", 0.3744, 0.9472, 0.9045], ["Zr", 0.7989, 0.3162, 0.6941], ["O", 0.8388, 0.9305, 0.9094], ["O", 0.4233, 0.4931, 0.9025], ["O", 0.7342, 0.1222, 0.7158], ["O", 0.5012, 0.2289, 0.7745], ["O", 0.7185, 0.9306, 0.8548], ["Zr", 0.007, 0.1601, 0.767], ["O", 0.4884, 0.9979, 0.6615], ["O", 0.0076, 0.0114, 0.9628], ["O", 0.3181, 0.5123, 0.7173], ["O", 0.482, 0.4866, 0.7883], ["O", 0.9634, 0.4844, 0.7848], ["O", 0.4993, 0.7697, 0.9021], ["Zr", 0.3532, 0.8829, 0.6946], ["O", 0.5587, 0.7729, 0.7717], ["O", 0.9842, 0.2126, 0.8146], ["Zr", 0.5779, 0.6887, 0.9332], ["Zr", 0.8151, 0.8281, 0.871], ["O", 0.8403, 0.1801, 0.6612], ["O", 0.1676, 0.3167, 0.9607], ["O", 0.0287, 0.6949, 0.9119], ["Sc", 0.08, 0.209, 0.8597], ["O", 0.0022, 0.0094, 0.6649], ["O", 0.1692, 0.8309, 0.7724], ["Sc", 0.3116, 0.8247, 0.807], ["O", 0.0146, 0.9862, 0.8511], ["O", 0.497, 0.8283, 0.7131], ["O", 0.028, 0.17, 0.7194], ["O", 0.4913, 0.5019, 0.9614], ["O", 0.165, 0.8396, 0.6641], ["O", 0.1772, 0.8286, 0.9622], ["O", 0.1695, 0.3694, 0.772], ["O", 0.6456, 0.1178, 0.8409], ["Zr", 0.7918, 0.2664, 0.8711], ["Sc", 0.5172, 0.6663, 0.6913], ["O", 0.7869, 0.0172, 0.7709], ["O", 0.4464, 0.8016, 0.8384], ["Zr", 0.0398, 0.6271, 0.7518], ["O", 0.7877, 0.4402, 0.8934], ["Sc", 0.0801, 0.9106, 0.8167], ["O", 0.1894, 0.6966, 0.7154], ["O", 0.7745, 0.7973, 0.8049], ["O", 0.6055, 0.3719, 0.8395], ["Zr", 0.7532, 0.7622, 0.7563], ["Zr", 0.9855, 0.8274, 0.6938], ["O", 0.6968, 0.3803, 0.7221], ["Zr", 0.8566, 0.5405, 0.9376], ["Zr", 0.1551, 0.508, 0.6933], ["O", 0.4714, 0.2788, 0.906], ["Zr", 0.3227, 0.3152, 0.932], ["O", 0.4198, 0.0112, 0.7318], ["O", 0.985, 0.4357, 0.7215], ["O", 0.2595, 0.6317, 0.7872], ["O", 0.8481, 0.1653, 0.9611], ["Zr", 0.5935, 0.4586, 0.8826], ["O", 0.3445, 0.6754, 0.9595], ["O", 0.4999, 0.516, 0.663], ["Sc", 0.5892, 0.9778, 0.7458], ["O", 0.7463, 0.572, 0.7738], ["O", 0.1401, 0.7703, 0.8353], ["O", 0.9964, 0.5089, 0.9615], ["O", 0.6775, 0.3414, 0.9596], ["Zr", 0.5696, 0.4061, 0.7478], ["O", 0.991, 0.4829, 0.6625], ["O", 0.9584, 0.4409, 0.8466], ["O", 0.2202, 0.4234, 0.8458], ["O", 0.3032, 0.0357, 0.8115], ["O", 0.1716, 0.9993, 0.7149], ["O", 0.322, 0.174, 0.6626], ["Sc", 0.5116, 0.139, 0.933], ["O", 0.7159, 0.6442, 0.907], ["O", 0.3526, 0.1776, 0.9612], ["O", 0.4904, 0.9925, 0.9626], ["O", 0.8548, 0.6688, 0.8492], ["O", 0.8319, 0.8726, 0.7168], ["Zr", 0.0891, 0.4333, 0.8101], ["O", 0.3305, 0.6722, 0.664], ["Zr", 0.2915, 0.0599, 0.7582], ["Zr", 0.2581, 0.7659, 0.9282], ["O", 0.1687, 0.3402, 0.6645], ["O", 0.6535, 0.1338, 0.9025], ["O", 0.1555, 0.1992, 0.904], ["O", 0.8183, 0.6651, 0.964], ["O", 0.9367, 0.2192, 0.8865], ["Zr", 0.2136, 0.2007, 0.6967], ["O", 0.5826, 0.6034, 0.7318], ["O", 0.0891, 0.0355, 0.777], ["O", 0.6731, 0.8437, 0.6636], ["O", 0.2102, 0.6372, 0.8868], ["O", 0.926, 0.7085, 0.7322], ["Zr", 0.9601, 0.1156, 0.9317], ["O", 0.5765, 0.6145, 0.8525], ["O", 0.3499, 0.2645, 0.7332], ["O", 0.8526, 0.6857, 0.6628], ["Sc", 0.83, 0.0301, 0.6913], ["Zr", 0.6523, 0.918, 0.8115], ["Zr", 0.6723, 0.5698, 0.8167], ["O", 0.5171, 0.9863, 0.7905], ["Sc", 0.3712, 0.6052, 0.8685], ["O", 0.6778, 0.3309, 0.6613], ["Zr", 0.3768, 0.5598, 0.7627], ["Sc", 0.5363, 0.9463, 0.8788], ["O", 0.6681, 0.8346, 0.9645], ["Zr", 0.0229, 0.6297, 0.8682], ["Sc", 0.5168, 0.1692, 0.8158]]}, "structure_after_r2scan": {"lattice_angstrom": [[9.228, 5.328, 0.0], [-9.228, 5.328, 0.0], [0.0, 0.0, 43.826]], "sites_fractional": [["Si", 0.9955, 0.4962, 0.6251], ["Si", 0.1651, 0.8338, 0.6259], ["Si", 0.9998, 0.001, 0.626], ["Si", 0.1659, 0.3333, 0.6262], ["Si", 0.3319, 0.6667, 0.6256], ["Si", 0.3322, 0.1673, 0.6259], ["Si", 0.4996, 0.5006, 0.6261], ["Si", 0.6663, 0.8332, 0.6259], ["Si", 0.4982, 0.0001, 0.625], ["Si", 0.6655, 0.332, 0.6251], ["Si", 0.8329, 0.6666, 0.6254], ["Si", 0.8329, 0.1678, 0.6239], ["C", 0.1644, 0.666, 0.6121], ["C", 0.3313, 0.0001, 0.6113], ["C", 0.1652, 0.1672, 0.6117], ["C", 0.3317, 0.5, 0.6117], ["C", 0.4989, 0.8324, 0.6115], ["C", 0.499, 0.3334, 0.6117], ["C", 0.6665, 0.6669, 0.6114], ["C", 0.8332, 0.9998, 0.6115], ["C", 0.6652, 0.1654, 0.6105], ["C", 0.8321, 0.5001, 0.6111], ["C", 0.9999, 0.8349, 0.6115], ["C", 0.0007, 0.3334, 0.6107], ["Si", 0.1662, 0.6665, 0.5683], ["Si", 0.3328, 0.0001, 0.5681], ["Si", 0.1661, 0.1667, 0.5682], ["Si", 0.3328, 0.4999, 0.5683], ["Si", 0.4997, 0.8328, 0.5681], ["Si", 0.4998, 0.3333, 0.5683], ["Si", 0.6666, 0.6666, 0.5682], ["Si", 0.8334, 0.9996, 0.568], ["Si", 0.6661, 0.1662, 0.5677], ["Si", 0.833, 0.5, 0.568], ["Si", 0.0002, 0.8339, 0.5681], ["Si", 0.0005, 0.3334, 0.5678], ["C", 0.1667, 0.5, 0.5536], ["C", 0.3333, 0.8333, 0.5536], ["C", 0.1667, 1.0, 0.5536], ["C", 0.3333, 0.3333, 0.5536], ["C", 0.5, 0.6667, 0.5536], ["C", 0.5, 0.1667, 0.5536], ["C", 0.6667, 0.5, 0.5536], ["C", 0.8333, 0.8333, 0.5536], ["C", 0.6667, 1.0, 0.5536], ["C", 0.8333, 0.3333, 0.5536], ["C", 0.0, 0.6667, 0.5536], ["C", 0.0, 0.1667, 0.5536], ["Si", 0.1667, 0.5, 0.5104], ["Si", 0.3333, 0.8333, 0.5104], ["Si", 0.1667, 1.0, 0.5104], ["Si", 0.3333, 0.3333, 0.5104], ["Si", 0.5, 0.6667, 0.5104], ["Si", 0.5, 0.1667, 0.5104], ["Si", 0.6667, 0.5, 0.5104], ["Si", 0.8333, 0.8333, 0.5104], ["Si", 0.6667, 1.0, 0.5104], ["Si", 0.8333, 0.3333, 0.5104], ["Si", 0.0, 0.6667, 0.5104], ["Si", 0.0, 0.1667, 0.5104], ["C", 0.1667, 0.6667, 0.496], ["C", 0.3333, 0.0, 0.496], ["C", 0.1667, 0.1667, 0.496], ["C", 0.3333, 0.5, 0.496], ["C", 0.5, 0.8333, 0.496], ["C", 0.5, 0.3333, 0.496], ["C", 0.6667, 0.6667, 0.496], ["C", 0.8333, 0.0, 0.496], ["C", 0.6667, 0.1667, 0.496], ["C", 0.8333, 0.5, 0.496], ["C", 0.0, 0.8333, 0.496], ["C", 0.0, 0.3333, 0.496], ["Si", 0.1667, 0.6667, 0.4529], ["Si", 0.3333, 0.0, 0.4529], ["Si", 0.1667, 0.1667, 0.4529], ["Si", 0.3333, 0.5, 0.4529], ["Si", 0.5, 0.8333, 0.4529], ["Si", 0.5, 0.3333, 0.4529], ["Si", 0.6667, 0.6667, 0.4529], ["Si", 0.8333, 0.0, 0.4529], ["Si", 0.6667, 0.1667, 0.4529], ["Si", 0.8333, 0.5, 0.4529], ["Si", 0.0, 0.8333, 0.4529], ["Si", 0.0, 0.3333, 0.4529], ["C", 1.0, 0.5, 0.4387], ["C", 0.1667, 0.8333, 0.4387], ["C", 0.0, 0.0, 0.4387], ["C", 0.1667, 0.3333, 0.4387], ["C", 0.3333, 0.6667, 0.4387], ["C", 0.3333, 0.1667, 0.4387], ["C", 0.5, 0.5, 0.4387], ["C", 0.6667, 0.8333, 0.4387], ["C", 0.5, 1.0, 0.4387], ["C", 0.6667, 0.3333, 0.4387], ["C", 0.8333, 0.6667, 0.4387], ["C", 0.8333, 0.1667, 0.4387], ["Si", 1.0, 0.5, 0.3955], ["Si", 0.1667, 0.8333, 0.3955], ["Si", 0.0, 0.0, 0.3955], ["Si", 0.1667, 0.3333, 0.3955], ["Si", 0.3333, 0.6667, 0.3955], ["Si", 0.3333, 0.1667, 0.3955], ["Si", 0.5, 0.5, 0.3955], ["Si", 0.6667, 0.8333, 0.3955], ["Si", 0.5, 1.0, 0.3955], ["Si", 0.6667, 0.3333, 0.3955], ["Si", 0.8333, 0.6667, 0.3955], ["Si", 0.8333, 0.1667, 0.3955], ["C", 0.1667, 0.6667, 0.3811], ["C", 0.3333, 0.0, 0.3811], ["C", 0.1667, 0.1667, 0.3811], ["C", 0.3333, 0.5, 0.3811], ["C", 0.5, 0.8333, 0.3811], ["C", 0.5, 0.3333, 0.3811], ["C", 0.6667, 0.6667, 0.3811], ["C", 0.8333, 0.0, 0.3811], ["C", 0.6667, 0.1667, 0.3811], ["C", 0.8333, 0.5, 0.3811], ["C", 0.0, 0.8333, 0.3811], ["C", 0.0, 0.3333, 0.3811], ["H", 0.1667, 0.6667, 0.3567], ["H", 0.3333, 0.0, 0.3567], ["H", 0.1667, 0.1667, 0.3567], ["H", 0.3333, 0.5, 0.3567], ["H", 0.5, 0.8333, 0.3567], ["H", 0.5, 0.3333, 0.3567], ["H", 0.6667, 0.6667, 0.3567], ["H", 0.8333, 0.0, 0.3567], ["H", 0.6667, 0.1667, 0.3567], ["H", 0.8333, 0.5, 0.3567], ["H", 0.0, 0.8333, 0.3567], ["H", 0.0, 0.3333, 0.3567], ["Si", 0.0016, 0.5019, 0.9995], ["Si", 0.168, 0.8331, 0.9997], ["Si", 0.0016, 0.9993, 0.0003], ["Si", 0.1672, 0.3305, 0.9988], ["Si", 0.3333, 0.6672, 0.9986], ["Si", 0.3363, 0.1656, 0.9997], ["Si", 0.4998, 0.5003, 0.9999], ["Si", 0.6668, 0.8348, 0.0018], ["Si", 0.4997, 0.9975, 0.0004], ["Si", 0.669, 0.3329, 0.9983], ["Si", 0.8305, 0.6673, 0.001], ["Si", 0.8358, 0.165, 0.9985], ["C", 0.1677, 0.6664, 0.014], ["C", 0.3336, 0.9998, 0.0144], ["C", 0.1693, 0.1663, 0.014], ["C", 0.3325, 0.4993, 0.0131], ["C", 0.4988, 0.8317, 0.0147], ["C", 0.5027, 0.3342, 0.0133], ["C", 0.6648, 0.666, 0.0149], ["C", 0.8352, 0.0006, 0.0146], ["C", 0.669, 0.1668, 0.013], ["C", 0.8334, 0.4999, 0.0138], ["C", 0.0002, 0.8322, 0.0139], ["C", 0.0015, 0.3337, 0.0128], ["Si", 0.167, 0.6665, 0.0571], ["Si", 0.333, 0.9999, 0.0573], ["Si", 0.1673, 0.1666, 0.0572], ["Si", 0.3328, 0.4999, 0.0569], ["Si", 0.4991, 0.8327, 0.0575], ["Si", 0.5007, 0.3335, 0.057], ["Si", 0.6659, 0.6661, 0.0578], ["Si", 0.8337, 0.0005, 0.0574], ["Si", 0.6675, 0.167, 0.0568], ["Si", 0.8331, 0.4995, 0.0572], ["Si", 0.0001, 0.8331, 0.0573], ["Si", 0.0003, 0.3334, 0.0567], ["C", 0.1667, 0.5, 0.0717], ["C", 0.3333, 0.8333, 0.0717], ["C", 0.1667, 1.0, 0.0717], ["C", 0.3333, 0.3333, 0.0717], ["C", 0.5, 0.6667, 0.0717], ["C", 0.5, 0.1667, 0.0717], ["C", 0.6667, 0.5, 0.0717], ["C", 0.8333, 0.8333, 0.0717], ["C", 0.6667, 1.0, 0.0717], ["C", 0.8333, 0.3333, 0.0717], ["C", 0.0, 0.6667, 0.0717], ["C", 0.0, 0.1667, 0.0717], ["Si", 0.1667, 0.5, 0.1149], ["Si", 0.3333, 0.8333, 0.1149], ["Si", 0.1667, 1.0, 0.1149], ["Si", 0.3333, 0.3333, 0.1149], ["Si", 0.5, 0.6667, 0.1149], ["Si", 0.5, 0.1667, 0.1149], ["Si", 0.6667, 0.5, 0.1149], ["Si", 0.8333, 0.8333, 0.1149], ["Si", 0.6667, 1.0, 0.1149], ["Si", 0.8333, 0.3333, 0.1149], ["Si", 0.0, 0.6667, 0.1149], ["Si", 0.0, 0.1667, 0.1149], ["C", 0.1667, 0.6667, 0.1293], ["C", 0.3333, 0.0, 0.1293], ["C", 0.1667, 0.1667, 0.1293], ["C", 0.3333, 0.5, 0.1293], ["C", 0.5, 0.8333, 0.1293], ["C", 0.5, 0.3333, 0.1293], ["C", 0.6667, 0.6667, 0.1293], ["C", 0.8333, 0.0, 0.1293], ["C", 0.6667, 0.1667, 0.1293], ["C", 0.8333, 0.5, 0.1293], ["C", 0.0, 0.8333, 0.1293], ["C", 0.0, 0.3333, 0.1293], ["Si", 0.1667, 0.6667, 0.1724], ["Si", 0.3333, 0.0, 0.1724], ["Si", 0.1667, 0.1667, 0.1724], ["Si", 0.3333, 0.5, 0.1724], ["Si", 0.5, 0.8333, 0.1724], ["Si", 0.5, 0.3333, 0.1724], ["Si", 0.6667, 0.6667, 0.1724], ["Si", 0.8333, 0.0, 0.1724], ["Si", 0.6667, 0.1667, 0.1724], ["Si", 0.8333, 0.5, 0.1724], ["Si", 0.0, 0.8333, 0.1724], ["Si", 0.0, 0.3333, 0.1724], ["C", 1.0, 0.5, 0.1866], ["C", 0.1667, 0.8333, 0.1866], ["C", 0.0, 0.0, 0.1866], ["C", 0.1667, 0.3333, 0.1866], ["C", 0.3333, 0.6667, 0.1866], ["C", 0.3333, 0.1667, 0.1866], ["C", 0.5, 0.5, 0.1866], ["C", 0.6667, 0.8333, 0.1866], ["C", 0.5, 1.0, 0.1866], ["C", 0.6667, 0.3333, 0.1866], ["C", 0.8333, 0.6667, 0.1866], ["C", 0.8333, 0.1667, 0.1866], ["Si", 1.0, 0.5, 0.2298], ["Si", 0.1667, 0.8333, 0.2298], ["Si", 0.0, 0.0, 0.2298], ["Si", 0.1667, 0.3333, 0.2298], ["Si", 0.3333, 0.6667, 0.2298], ["Si", 0.3333, 0.1667, 0.2298], ["Si", 0.5, 0.5, 0.2298], ["Si", 0.6667, 0.8333, 0.2298], ["Si", 0.5, 1.0, 0.2298], ["Si", 0.6667, 0.3333, 0.2298], ["Si", 0.8333, 0.6667, 0.2298], ["Si", 0.8333, 0.1667, 0.2298], ["C", 0.1667, 0.6667, 0.2442], ["C", 0.3333, 0.0, 0.2442], ["C", 0.1667, 0.1667, 0.2442], ["C", 0.3333, 0.5, 0.2442], ["C", 0.5, 0.8333, 0.2442], ["C", 0.5, 0.3333, 0.2442], ["C", 0.6667, 0.6667, 0.2442], ["C", 0.8333, 0.0, 0.2442], ["C", 0.6667, 0.1667, 0.2442], ["C", 0.8333, 0.5, 0.2442], ["C", 0.0, 0.8333, 0.2442], ["C", 0.0, 0.3333, 0.2442], ["H", 0.1667, 0.6667, 0.2686], ["H", 0.3333, 0.0, 0.2686], ["H", 0.1667, 0.1667, 0.2686], ["H", 0.3333, 0.5, 0.2686], ["H", 0.5, 0.8333, 0.2686], ["H", 0.5, 0.3333, 0.2686], ["H", 0.6667, 0.6667, 0.2686], ["H", 0.8333, 0.0, 0.2686], ["H", 0.6667, 0.1667, 0.2686], ["H", 0.8333, 0.5, 0.2686], ["H", 0.0, 0.8333, 0.2686], ["H", 0.0, 0.3333, 0.2686], ["O", 0.3774, 0.9297, 0.9059], ["Zr", 0.7947, 0.3052, 0.6934], ["O", 0.8273, 0.9, 0.9111], ["O", 0.4327, 0.4839, 0.9026], ["O", 0.7293, 0.1105, 0.7157], ["O", 0.4944, 0.2083, 0.7746], ["O", 0.726, 0.9159, 0.8536], ["Zr", 0.0043, 0.1461, 0.7677], ["O", 0.4857, 0.9931, 0.6621], ["O", 0.0053, 0.0045, 0.9632], ["O", 0.3149, 0.505, 0.7177], ["O", 0.4912, 0.4753, 0.7881], ["O", 0.9771, 0.4766, 0.7861], ["O", 0.5191, 0.7578, 0.9015], ["Zr", 0.3488, 0.87, 0.6942], ["O", 0.5621, 0.7621, 0.7703], ["O", 0.995, 0.2, 0.816], ["Zr", 0.6072, 0.6884, 0.9328], ["Zr", 0.8176, 0.8117, 0.8707], ["O", 0.8376, 0.173, 0.6614], ["O", 0.1712, 0.3162, 0.961], ["O", 0.026, 0.6813, 0.9116], ["Sc", 0.0843, 0.1931, 0.8606], ["O", 0.9998, 0.003, 0.6651], ["O", 0.159, 0.8054, 0.7733], ["Sc", 0.3101, 0.8062, 0.8075], ["O", 0.0171, 0.9683, 0.8524], ["O", 0.4925, 0.8165, 0.7131], ["O", 0.0238, 0.1575, 0.7199], ["O", 0.4942, 0.5024, 0.9615], ["O", 0.1616, 0.8334, 0.6641], ["O", 0.1742, 0.8304, 0.9626], ["O", 0.1737, 0.3541, 0.7725], ["O", 0.6424, 0.0998, 0.8414], ["Zr", 0.7918, 0.2489, 0.8706], ["Sc", 0.5197, 0.6592, 0.6916], ["O", 0.7844, 0.0225, 0.7736], ["O", 0.4481, 0.789, 0.8398], ["Zr", 0.021, 0.6055, 0.7511], ["O", 0.7887, 0.4223, 0.8931], ["Sc", 0.0746, 0.8868, 0.8173], ["O", 0.1792, 0.6863, 0.7158], ["O", 0.7741, 0.7802, 0.8027], ["O", 0.6075, 0.3551, 0.8389], ["Zr", 0.7529, 0.7388, 0.7548], ["Zr", 0.9831, 0.8204, 0.6927], ["O", 0.6987, 0.3658, 0.7236], ["Zr", 0.8485, 0.5301, 0.9371], ["Zr", 0.1528, 0.5008, 0.6931], ["O", 0.4662, 0.2623, 0.9057], ["Zr", 0.3229, 0.3108, 0.9327], ["O", 0.4107, 0.9921, 0.7326], ["O", 0.9813, 0.4227, 0.7214], ["O", 0.2754, 0.6143, 0.7914], ["O", 0.8495, 0.1598, 0.961], ["Zr", 0.5916, 0.4376, 0.8819], ["O", 0.3306, 0.6705, 0.9608], ["O", 0.4973, 0.5107, 0.6629], ["Sc", 0.5861, 0.9653, 0.7462], ["O", 0.753, 0.5508, 0.7732], ["O", 0.1481, 0.7594, 0.8371], ["O", 0.9963, 0.5123, 0.9618], ["O", 0.6775, 0.3375, 0.9598], ["Zr", 0.5632, 0.3846, 0.7481], ["O", 0.9888, 0.4779, 0.6628], ["O", 0.9663, 0.4241, 0.8479], ["O", 0.2269, 0.4076, 0.8477], ["O", 0.2971, 0.0179, 0.8113], ["O", 0.1653, 0.9891, 0.7151], ["O", 0.3204, 0.1693, 0.663], ["Sc", 0.5101, 0.1262, 0.9326], ["O", 0.7265, 0.6201, 0.9063], ["O", 0.3536, 0.1751, 0.9616], ["O", 0.494, 0.9926, 0.9637], ["O", 0.8679, 0.662, 0.8468], ["O", 0.8204, 0.8605, 0.7167], ["Zr", 0.0995, 0.4192, 0.8113], ["O", 0.3271, 0.6677, 0.6644], ["Zr", 0.2826, 0.0411, 0.7583], ["Zr", 0.2451, 0.7518, 0.9301], ["O", 0.1658, 0.3345, 0.6648], ["O", 0.6555, 0.12, 0.9028], ["O", 0.152, 0.1869, 0.9058], ["O", 0.8104, 0.6594, 0.9634], ["O", 0.9309, 0.1936, 0.8862], ["Zr", 0.2098, 0.1922, 0.6968], ["O", 0.5785, 0.5825, 0.7314], ["O", 0.0812, 0.016, 0.7775], ["O", 0.6701, 0.8376, 0.6636], ["O", 0.2151, 0.6249, 0.8878], ["O", 0.9185, 0.7017, 0.7314], ["Zr", 0.9516, 0.0984, 0.9317], ["O", 0.5885, 0.6026, 0.8525], ["O", 0.3455, 0.2508, 0.7336], ["O", 0.8474, 0.6788, 0.6627], ["Sc", 0.8254, 0.0207, 0.691], ["Zr", 0.6519, 0.9021, 0.8111], ["Zr", 0.6823, 0.556, 0.8162], ["O", 0.5105, 0.9677, 0.7911], ["Sc", 0.3782, 0.5945, 0.8696], ["O", 0.6739, 0.326, 0.6618], ["Zr", 0.3798, 0.5453, 0.7631], ["Sc", 0.5367, 0.9296, 0.8795], ["O", 0.6647, 0.8313, 0.9647], ["Zr", 0.0283, 0.6137, 0.8687], ["Sc", 0.511, 0.1481, 0.8156]]}, "definitions": "The barrier for holes is the channel's valence edge less the insulator's, and that for electrons is the insulator's conduction edge less the channel's. By our own rule, the glass's valence edge passes over one filled level for every 20 anions, which in oxides usually puts it 0.2 to 0.7 eV under the highest, and with nitrogen can put it further. Its conduction edge passes over up to as many empty levels that are spread over fewer than ten atoms.", "run_times": ["r²SCAN and HSE06 on the channel's crystal (8 atoms): 8 s on 16 vCPUs (Intel Xeon).", "melt, quench and vibrations of the glass with PET-MAD, 6 runs (97 atoms): 780 to 2,124 s each on 4 vCPUs (AMD EPYC, Intel Xeon).", "r²SCAN relaxation of the glass in the DFT code, 6 runs (97 atoms): 97 to 454 s each on 16 vCPUs (Intel Xeon).", "levels of the glass in the DFT code, once with HSE06 and twice with dielectric-dependent PBE0, 6 runs (97 atoms): 196 to 343 s each on 16 vCPUs (AMD EPYC, Intel Xeon).", "melt and quench of the insulator on the channel with PET-MAD, 10 runs (274 atoms): 585 to 1,461 s each on 16 vCPUs (AMD EPYC, Intel Xeon).", "r²SCAN relaxation of the stack in the DFT code, 10 runs (370 atoms): 207 to 646 s each on 16 vCPUs (AMD EPYC, Intel Xeon)."]}